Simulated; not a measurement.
{"formula": "NiCu5Zn6", "space_group": "Cmmm", "property": "Bader charges", "method": {"name": "r²SCAN, with Bader's analysis of the density", "program": "our DFT code", "known_error": "In our tests on over 100 crystals, our DFT code's and VASP's mean charges of an element differed by 0.01 e in the median, and by about 0.3 e at most, in perchlorates, where our DFT code's match a calculation with all the electrons."}, "notes": ["A Bader charge is not an oxidation state: in a salt it's usually smaller, and in an alloy it also counts how the atoms share the space.", "Our own script averages the atoms' charges, and gives any maximum of the density on a bond between two like atoms of a non-metal or metalloid to those atoms.", "Electrons between the atoms, as in an electride, count as an atom's unless the density has a maximum there."], "caution": "The crystal's structure or ground state is in some doubt; see the notes after the results.", "values": {"mean_charges_e": {"Ni": -0.3, "Cu": -0.16, "Zn": 0.18}, "mean_basin_volumes_Å3": {"Ni": 12.6, "Cu": 12.5, "Zn": 12.0}}, "structure": {"cell": {"a": 4.131, "b": 12.415, "c": 5.75}, "sites": [["Ni", "2a", 0, 0, 0], ["Cu", "2d", 0, 0, 0.5], ["Cu", "4i", 0, 0.3329, 0], ["Cu", "4j", 0, 0.3311, 0.5], ["Zn", "4l", 0, 0.5, 0.2465], ["Zn", "8n", 0, 0.1641, 0.2472]], "relaxed_in": "r²SCAN", "starting_structure": "a calculated one from the Alexandria database"}, "ground_state": {"method": "r²SCAN", "program": "our DFT code", "energy_above_hull_meV_per_atom": 6, "magnetic_order": "none"}, "notes_on_the_results": {"notes": ["The remaining notes are on the crystal's structure and ground state.", "The crystal's relaxation moved far from the starting structure.", "The crystal's relaxation began in space group C2/m with 12 atoms in the primitive cell, and ended within 0.03 Å of the higher symmetry of space group Cmmm."]}, "run_times": {"this_property": ["Our DFT code, r²SCAN single point with Bader charges (12 atoms, 600 k-points): 1.8 min on 4 vCPUs (Intel Xeon)."]}}